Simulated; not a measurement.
{"formula": "Ba4SbAsCl2", "space_group": "P2/m", "property": "refractive index and optical absorption", "method": {"name": "r²SCAN+rVV10 by independent particles, moved to HSE06's gap, without excitons, local fields, phonons or spin–orbit coupling", "program": "dft", "known_error": "In our tests on 54 crystals with direct gaps over 1.2 eV, it missed the refractive index measured below the gap by 3% on average, while Abbe numbers were about a quarter too high, and absorption near the edge was often only half the measured."}, "notes": ["If p, d or f levels of Sb form a band edge, spin–orbit coupling mixes them, which can brighten a weak or forbidden transition, though not one that parity forbids, and can shrink the spread between polarisations.", "The onsets share the error of HSE06's gap. In our tests on 150 semiconductors to which it gave 1 to 4 eV, HSE06 missed the measured gap by 0.3 eV on average, and was up to about 1 eV too narrow in ionic ones.", "The remaining notes are on the crystal's structure and ground state.", "Without spin–orbit coupling, a narrow gap in r²SCAN+rVV10 of a compound of Sb, Te, Hg or Tl can be too wide as well as too narrow."], "caution": "Some of these results are doubtful; see the notes after them.", "values": {"refractive_index_at_long_wavelengths": 2.47, "electronic_permittivity": 6.11, "refractive_index_at_589_nm": 2.76, "refractive_index_at_589_nm_by_polarisation": {"along b": 2.65, "at 3° from c": 2.77, "nearly perpendicular to the bc plane": 2.87}, "birefringence_at_long_wavelengths": 0.016, "birefringence_at_589_nm": 0.228, "abbe_number": null, "onset_of_direct_absorption_at_1_per_μm_eV": 1.52, "onset_above_band_gap_eV": 0.14, "onset_of_direct_absorption_at_10_per_μm_eV": 2.04, "direct_absorption_at_589_nm_per_μm": 10, "efficiency_of_an_ideal_solar_cell_0.5_μm_thick_by_direct_absorption_percent": 29.8}, "structure": {"cell": {"a": 7.88, "b": 4.846, "c": 8.414, "beta": 110.88}, "sites": [["Ba", "2m", 0.2384, 0, 0.738], ["Ba", "2n", 0.242, 0.5, 0.2573], ["Sb", "1a", 0, 0, 0], ["As", "1f", 0, 0.5, 0.5], ["Cl", "1e", 0.5, 0.5, 0], ["Cl", "1g", 0.5, 0, 0.5]], "relaxed_in": "r²SCAN+rVV10", "starting_structure": "a calculated one from the Alexandria database"}, "ground_state": {"method": "r²SCAN+rVV10", "program": "dft", "energy_above_hull_meV_per_atom": 47, "magnetic_order": "none"}, "notes_on_the_results": {"notes": ["Every transition is moved up by 0.37 eV, which makes the least direct gap 1.38 eV, as in HSE06. That is also its band gap.", "The transition across r²SCAN+rVV10's least direct gap, at Γ, is weak: its Kane energy 2|p|²/m is 0.37 eV, as a mean over polarisations. The first transition at that point whose mean Kane energy is 1 eV or more lies 0.98 eV higher.", "Some polarisation reaches 1 per μm at 1.40 eV, and at 1.74 eV all of them do, a spread of 0.34 eV. The first polarisation lies along b and the last perpendicular to the bc plane, 90° apart.", "Up to 8 eV, the mean ε₂, smoothed by 0.1 eV, has peaks of 4.6 at 2.7 eV, 6.4 at 5.2 eV and 6.0 at 6.1 eV.", "Light of 589 nm lies above the direct gap, so the index there is the real part of a complex one, which we haven't tested and which can change fast with the wavelength. The mean index doesn't rise from 656 nm to 486, where it is 2.86 and 2.83, so it has no Abbe number.", "Sunlight (AM1.5G) offers 33.6 mA/cm² above the band gap of 1.38 eV, of which a film 500 nm thick on a mirror, with no reflection at its front, absorbs 29.9. With only the radiative loss of a perfect absorber with that gap, a film's efficiency would be 29.8%.", "Spin–orbit coupling, which is left out, narrows the least direct gap by 0.08 eV, and may move the onsets by as much."]}, "run_times": {"this_property": ["HSE06 single point with band energies (8 atoms, 54 k-points, bands at 7 k-points): 23 s on 16 vCPUs (Intel Xeon).", "r²SCAN+rVV10 single point with independent-particle optics (8 atoms, 54 k-points, 113 bands, k·p interpolation between the k-points): 2.3 min on 4 vCPUs (Intel Xeon).", "r²SCAN+rVV10 single point with independent-particle optics (8 atoms, 54 k-points, 1 k-point for the optics, 35 empty bands): 44 s on 4 vCPUs (Intel Xeon).", "Together these used 18 vCPU-minutes."]}}